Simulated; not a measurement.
{"formula": "La3PdN", "space_group": "P2/m", "property": "Bader charges", "method": {"name": "r²SCAN+rVV10, with Bader's analysis of the density", "program": "our DFT code", "known_error": "In our tests on over 100 crystals, our DFT code's and VASP's mean charges of an element differed by 0.01 e in the median, and by about 0.3 e at most, in perchlorates, where our DFT code's match a calculation with all the electrons."}, "notes": ["Sites are numbered by element in the order of the structure's list, and are given only where an element's atoms differ by 0.05 e or more.", "A Bader charge is not an oxidation state: in a salt it's usually smaller, and in an alloy it also counts how the atoms share the space.", "Our own script averages the atoms' charges, and gives any maximum of the density on a bond between two like atoms of a non-metal or metalloid to those atoms.", "Electrons between the atoms, as in an electride, count as an atom's unless the density has a maximum there."], "caution": "The crystal's structure or ground state is in some doubt; see the notes after the results.", "structure": {"cell": {"a": 7.8, "b": 3.761, "c": 8.824, "beta": 106.76}, "sites": [["La", "2m", 0.2025, 0, 0.4605], ["La", "2m", 0.4077, 0, 0.1552], ["La", "2n", 0.1642, 0.5, 0.8049], ["Pd", "1a", 0, 0, 0], ["Pd", "1h", 0.5, 0.5, 0.5], ["N", "1e", 0.5, 0.5, 0], ["N", "1f", 0, 0.5, 0.5]], "relaxed_in": "r²SCAN+rVV10", "starting_structure": "a calculated one from the Alexandria database"}, "values": {"mean_charges_e": {"La": 1.17, "Pd": -1.7, "N": -1.8}, "charges_of_unlike_sites_e": {"La1": 1.17, "La2": 1.3, "La3": 1.03, "Pd1": -1.65, "Pd2": -1.75}, "mean_basin_volumes_Å3": {"La": 25.1, "Pd": 33.2, "N": 15.3}}, "ground_state": {"method": "r²SCAN+rVV10", "program": "our DFT code", "energy_above_hull_meV_per_atom": 94, "magnetic_order": "ferromagnetic"}, "notes_on_the_results": {"notes": ["The remaining notes are on the crystal's structure and ground state.", "The crystal lies 94 meV per atom above another structure of this formula, one built by analogy with a form of La₃ZnN, in space group Pnma.", "DFT often gives a metal weak moments that the real one lacks, so this one's may not be real."]}, "run_times": {"this_property": ["Our DFT code, r²SCAN+rVV10 single point with Bader charges (10 atoms, 360 k-points, spin-polarised): 1.9 min on 16 vCPUs (Intel Xeon)."]}}